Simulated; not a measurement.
{"formula": "NbFeNiIr", "space_group": "Pmmm", "property": "relaxed structure and formation energy", "method": {"name": "r²SCAN", "program": "dft", "known_error": "On magnetic metals in our tests, it missed measured formation enthalpies by 0.08 eV per atom and volumes by 2% on average. Its competing phases and elements may have used any of our builds. Put on one zero, their energies agreed within 0.13 meV per atom in nine of ten, but about one magnetic run in fifty ended in another state."}, "notes": ["A learned potential took the relaxation's first steps, and DFT finished it. No distortion of lower symmetry was looked for, except any that an order of spins or orbitals brings, so the crystal may be unstable against one.", "The values with spin–orbit coupling rest on a further run, with no atom moved and the spins started along c. All the others leave it out.", "The hull is built from a list of measured and predicted phases of these elements, in the same method. Most of those were relaxed by a learned potential and then loosely by DFT, which in a few left the potential's cell as it was.", "In our tests the cohesive energies of 22 transition metals missed by 0.4 eV per atom on average, and a compound carries its elements' errors in proportion.", "The states at the Fermi level are averaged over about 0.1 eV.", "Our list of phases has no other structure of this formula, so none was compared.", "r²SCAN puts the magnetic metals Cr, Fe and Co too low in energy beside many of their compounds, so one that has been made can seem unstable, most of all where that element is among its competing phases. In our tests, the formation energies of CoSb, Co₂P, Zr₂Co, HfCo₂, FeGe, FeSi and Cr₃Si lay about 0.1 to 0.2 eV per atom above measured ones, but those of Pt's alloys with Cr or Fe (CrPt₃, FePt, FePt₃ and Fe₃Pt) lay about as far below.", "r²SCAN can give a metal moments that are too large, or that the real one lacks, and can choose the wrong order."], "structure": {"cell": {"a": 3.748, "b": 3.783, "c": 3.779}, "sites": [["Nb", "1a", 0, 0, 0], ["Fe", "1f", 0.5, 0.5, 0], ["Ni", "1d", 0.5, 0, 0.5], ["Ir", "1g", 0, 0.5, 0.5]], "relaxed_in": "r²SCAN", "before_relaxation": {"source": "a calculated one from the Alexandria database", "space_group": "Pmmm", "cell": {"a": 3.762, "b": 3.782, "c": 3.827}, "sites": [["Nb", "1a", 0, 0, 0], ["Fe", "1f", 0.5, 0.5, 0], ["Ni", "1d", 0.5, 0, 0.5], ["Ir", "1g", 0, 0.5, 0.5]]}}, "values": {"formation_energy_eV_per_atom": -0.315, "energy_above_hull_meV_per_atom": 54, "cohesive_energy_eV_per_atom": 6.03, "band_gap_eV": 0.0, "states_at_fermi_level_per_eV_per_atom": 0.39, "unenhanced_sommerfeld_coefficient_mJ_per_K2_per_mol_of_atoms": 0.93, "density_g_per_cm3": 12.39, "volume_Å3_per_atom": 13.39, "magnetic_order": "ferromagnetic", "kind_of_order_is_decided_in_this_method": true, "net_moment_μB_per_formula_unit": 1.83, "formation_energy_with_spin_orbit_eV_per_atom": -0.314, "band_gap_with_spin_orbit_eV": 0.0, "states_at_fermi_level_with_spin_orbit_per_eV_per_atom": 0.4, "dimensions_of_bonding": 3, "is_polar": false, "nearest_neighbours_Å": {"Fe–Ir": 2.66, "Nb–Ni": 2.66}, "neighbours": {"Nb": "4 Ni at 2.66 Å, 4 Fe at 2.66 Å and 4 Ir at 2.67 Å [cuboctahedron]", "Fe": "4 Ir at 2.66 Å, 4 Nb at 2.66 Å and 4 Ni at 2.67 Å [cuboctahedron]", "Ni": "4 Nb at 2.66 Å, 4 Ir at 2.66 Å and 4 Fe at 2.67 Å [cuboctahedron]", "Ir": "4 Fe at 2.66 Å, 4 Ni at 2.66 Å and 4 Nb at 2.67 Å [cuboctahedron]"}, "shortest_distances_of_other_pairs_Å": {"Nb–Nb": 3.75, "Fe–Fe": 3.75, "Ni–Ni": 3.75, "Ir–Ir": 3.75}, "lowest_mixture_of_other_formulas": [{"formula": "NbNi2Ir", "space_group": "Cmcm", "share_of_atoms": 0.438, "formation_energy_eV_per_atom": -0.436, "structure_is_from": "OQMD"}, {"formula": "Fe8Ni", "space_group": "I4/mmm", "share_of_atoms": 0.281, "formation_energy_eV_per_atom": -0.044, "structure_is_from": "Alexandria"}, {"formula": "NbIr", "space_group": "Cmcm", "share_of_atoms": 0.281, "formation_energy_eV_per_atom": -0.59}], "energy_above_that_mixture_meV_per_atom": 54}, "notes_on_the_results": {"notes": ["The formation energy is relative to bcc Nb, ferromagnetic bcc Fe, ferromagnetic fcc Ni and fcc Ir."]}, "run_times": {"relaxation_and_ground_state": ["The learned potential PET-OMat, first guess at the structure, which DFT may not use (4 atoms): 8 s on 4 vCPUs (Intel Xeon).", "r²SCAN single point, 2 runs (4 atoms, spin-polarised): 19 s (588 k-points, light settings) and 22 s (144 k-points) on 4 vCPUs.", "r²SCAN relaxation, 5 runs (spin-polarised): from 6 s (4 atoms, 686 k-points, 5 steps) to 37 s (4 atoms, 3,920 k-points, 5 steps) on 16 vCPUs, summing to 95 s.", "r²SCAN single point, 15 runs (light settings): from 6 s (4 atoms, 588 k-points) to 28 s (8 atoms, 294 k-points, spin-polarised) on 4 vCPUs, summing to 3.5 min.", "r²SCAN single point, 2 runs (spin-polarised): 9 s (16 atoms, 160 k-points, light settings) and 12 s (8 atoms, 800 k-points) on 16 vCPUs (AMD EPYC).", "r²SCAN single point with band energies (4 atoms, 3,920 k-points, bands at 618 k-points, spin-polarised): 13 s on 16 vCPUs (AMD EPYC).", "r²SCAN single point with density of states (4 atoms, 2,662 k-points, spin-polarised): 15 s on 16 vCPUs (Intel Xeon).", "r²SCAN+SOC single point with density of states (4 atoms, 2,662 k-points): 31 s on 16 vCPUs (AMD EPYC).", "Together these used 64 vCPU-minutes."]}}